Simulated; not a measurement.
{"formula": "Na4AlCr3O8", "space_group": "R-3m", "property": "band gap", "method": {"name": "HSE06, without phonons or spin–orbit coupling", "program": "dft", "known_error": "In our tests on 44 magnetic insulators of 3d metals, HSE06 missed the measured gap, mostly an edge of absorption, by 0.7 eV on average, and was usually too wide."}, "notes": ["Excitations within a partly filled d shell can absorb light far below this gap.", "The remaining notes are on the crystal's structure and ground state.", "r²SCAN+U can choose the wrong magnetic order, or give one to a crystal that really has none."], "caution": "The crystal's structure or ground state is in some doubt; see the notes after the results.", "values": {"band_gap_eV": 4.97, "gap_type": null, "least_direct_gap_eV": null, "sizes_of_the_largest_moments_within_atomic_spheres_μB": {"Cr": 2.47}}, "structure": {"cell": {"a": 5.905, "c": 15.869}, "sites": [["Na", "3a", 0, 0, 0], ["Na", "9e", 0.5, 0, 0], ["Al", "3b", 0, 0, 0.5], ["Cr", "9d", 0.5, 0, 0.5], ["O", "6c", 0, 0, 0.2333], ["O", "18h", 0.1615, 0.8385, 0.565]], "relaxed_in": "r²SCAN+U (U = 1 eV on Cr)", "starting_structure": "a calculated one from the Alexandria database"}, "ground_state": {"method": "r²SCAN+U", "program": "dft", "energy_above_hull_meV_per_atom": 10, "band_gap_eV": 3.45, "magnetic_order": "antiferromagnetic", "kind_of_order_is_decided_in_this_method": false}, "notes_on_the_results": {"notes": ["Whether the gap is direct is left open, since the calculated cell, of 32 atoms, is nearly 8 copies of a smaller one, whose bands it folds together.", "The remaining notes are on the crystal's structure and ground state.", "The magnetic order is undecided, since the lowest states are too close to rank with confidence.", "In its magnetic order, a distortion shifts atoms by up to 0.01 Å, which is averaged out in the structure that is given."]}, "run_times": {"this_property": ["HSE06 single point with band energies (32 atoms, 18 k-points, bands at 7 k-points, spin-polarised): 2.9 min on 16 vCPUs (Intel Xeon)."]}}